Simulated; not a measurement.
{"material": "amorphous Hf₅₇Al₂₄Mg₁₉ oxide", "nominal_atomic_percent": {"Al": 8.92, "Hf": 21.19, "Mg": 7.06, "O": 62.83}, "how_its_cells_were_made": "The learned potential PET-MAD-S 1.6 cooled 6 melts of about 100 atoms (starting temperature 3900 to 4400 K) at 87 to 97 K/ps, with its pressure corrected to DFT's, to 45% of their starting temperature, and then to 300 K in a few ps. VASP, in r²SCAN+rVV10 without spin, then relaxed each glass's atoms and volume at 0 K. Springs kept the hot anions from pairing. So fast a quench leaves more disorder than a real glass has, and the composition may really crystallise or unmix.", "cells": 6, "density": {"method": "The volume that VASP's r²SCAN+rVV10 gave after the learned potential's quench.", "known_error": "It was 4% from the measured density (root mean square) in 45 oxide glasses and dense films.", "g_per_cm3": 7.27}, "thermal_conductivity": {"method": "Calculated by the harmonic theory of Allen and Feldman, in r²SCAN+rVV10 without spin, by our plane-wave PAW DFT code. That relaxed each cell's atoms again at its volume, to 0.003 eV/Å, and found its force constants by perturbation theory, at 500 eV and Γ. They were interpolated to 4×4×4 wavevectors, with the long-ranged forces of the Born charges. A mode's diffusivity sums its couplings to the others by the heat flux, and we gave that sum's delta function a Gaussian's standard deviation of 1.2 to 1.3 meV, which is four spacings of the lower half of the modes. The modes have Bose–Einstein statistics, and the structure is frozen at every temperature. Anharmonicity, the long free paths of sound waves, any electrons' heat and a film's interfaces are left out.", "known_error": "It usually reads low, and it failed its check on films. For about 55 bulk oxide glasses at room temperature, it gave a median 0.8 of the measured value, and 0.65 to 1.1 for eight in ten. About a quarter of those were measured as diffusivities, which we multiplied by our own heat capacities. For 19 oxide and nitride films the median was 0.8 too, but that range was 0.5 to 1.6, and it predicted the changes between one laboratory's films no better than assuming none. In–Zn and In–Ga–Zn oxides read 0.45 to 0.75, and no oxide of Hf or Zr could be checked. Other temperatures are nearly unchecked, and the cold values can be much lower still, as Si₃N₄'s was at 100 K.", "numerical_tests": "In tests on three to fourteen oxide cells each, other k-points, a higher cutoff or HSE06 moved the value at 300 K by under 2%. Twice the atoms moved Al₂O₃'s by 2%, and SiO₂'s by −1 ± 8%. VASP's force constants, with our own sum, agreed within 3% in two cells.", "at_300_k_w_per_m_k": 0.861, "its_standard_error_over_the_cells": 0.02, "by_cell_at_300_k_w_per_m_k": {"1": 0.855, "2": 0.809, "3": 0.859, "4": 0.852, "5": 0.863, "6": 0.927}, "thermal_diffusivity_at_300_k_mm2_per_s": 0.337, "by_temperature_w_per_m_k": {"100 K": 0.38, "150 K": 0.552, "200 K": 0.687, "250 K": 0.788, "300 K": 0.861, "400 K": 0.954, "500 K": 1.01, "600 K": 1.04}}, "minimum_thermal_conductivity": {"method": "Cahill and Pohl's formula, for comparison, with the speeds of sound from Voigt's averages of VASP's r²SCAN+rVV10 elastic constants. For those a learned potential proposed how the ions follow a strain.", "known_error": "For about 75 oxides and nitrides, the value at 300 K was a median 1.0 times the measured one, and 0.7 to 1.6 for eight in ten. Such cells' Young's moduli average about a fifth under the measured ones, so the speeds are probably a tenth low.", "longitudinal_and_transverse_speeds_km_per_s": [5.44, 2.89], "at_300_k_w_per_m_k": 1.0, "at_high_temperature_w_per_m_k": 1.2}, "thermodynamics": {"method": "Our harmonic sums over the same r²SCAN+rVV10 modes of our DFT code, at constant volume.", "known_error": "They weren't checked against measurements. They leave out anharmonicity, expansion, the glass transition and the configurational entropy.", "heat_capacity_j_per_g_k": {"100 K": 0.133, "150 K": 0.208, "200 K": 0.269, "250 K": 0.316, "300 K": 0.351, "400 K": 0.396, "500 K": 0.422, "600 K": 0.439}, "vibrational_entropy_at_300_k_j_per_k_and_mole_of_atoms": 18.1, "zero_point_energy_mev_per_atom": 73.4}, "vibrations": {"method": "Our sums over the same harmonic r²SCAN+rVV10 modes and Allen–Feldman diffusivities of our DFT code, with the cells pooled. A participation ratio is 1 where all atoms share a mode's energy equally.", "known_error": "They weren't checked against measurements. In four cells of various glasses, VASP's wavenumbers agreed within about 5 cm⁻¹ (root mean square). So small a cell describes the lowest band poorly, and overstates a localised mode's participation ratio.", "columns": ["per cent of the modes", "their mean diffusivity in mm²/s", "per cent of the conductivity at 300 K", "their mean participation ratio at Γ", "per cent of the infrared intensity at Γ, by the Born charges of every cell"], "by_wavenumber_per_cm": {"0 to 50": [1.2, 1.021, 4.8, 0.15, 0.1], "50 to 100": [6.4, 0.502, 12.9, 0.19, 0.6], "100 to 150": [8.5, 0.363, 12.2, 0.22, 1.3], "150 to 200": [7.6, 0.303, 8.9, 0.31, 2.5], "200 to 250": [7.6, 0.304, 8.5, 0.38, 6.5], "250 to 300": [7.3, 0.321, 8.2, 0.38, 7.4], "300 to 350": [7.4, 0.326, 8.0, 0.39, 10.2], "350 to 400": [7.6, 0.324, 7.7, 0.38, 10.0], "400 to 450": [7.2, 0.318, 6.7, 0.37, 11.2], "450 to 500": [7.1, 0.304, 5.8, 0.37, 10.9], "500 to 550": [6.6, 0.292, 4.8, 0.34, 10.5], "550 to 600": [5.6, 0.283, 3.5, 0.31, 8.9], "600 to 650": [4.5, 0.282, 2.6, 0.28, 5.8], "650 to 700": [3.8, 0.294, 2.0, 0.28, 3.9], "700 to 750": [3.8, 0.254, 1.6, 0.23, 3.0], "750 to 800": [3.5, 0.203, 1.0, 0.18, 2.6], "800 to 850": [2.4, 0.161, 0.5, 0.13, 2.3], "850 to 900": [1.3, 0.149, 0.2, 0.07, 1.4], "900 to 950": [0.4, 0.099, 0.0, 0.03, 0.9], "950 to 1000": [0.1, 0.038, 0.0, 0.02, 0.1]}}, "dielectric_response": {"method": "Perturbation theory in r²SCAN+rVV10 by our DFT code, on a shifted 2×2×2 mesh, with the ions' part from the harmonic modes at Γ. One soft mode can dominate that part in a cell, so these are medians over every cell.", "known_error": "These weren't themselves checked against measurements. In 356 oxide cells both constants were a median 2% above those of a method in VASP, whose static constant erred by about 25% against measured oxides. That one was 1.6 to 1.8 times too high for five of nine films with much La or Zr, and only 0.4 to 0.6 of the four highest measured constants, those of Nb₂O₅, SrTa₂O₆, LaLuO₃ and a bismuth borate.", "electronic_dielectric_constant": 3.78, "static_dielectric_constant": 15.3, "mean_born_charges_e": {"Al": 2.95, "Hf": 4.78, "Mg": 2.15, "O": -2.27}}, "run_times": ["r²SCAN+rVV10 relaxation, perturbation theory with a field and Allen–Feldman sums in our DFT code, 6 runs (97 to 102 atoms): 549 to 757 s each on 16 vCPUs (AMD EPYC)."]}